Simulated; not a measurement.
{"formula": "PbTiO3", "space_group": "P4mm", "property": "relaxed structure and ground state", "method": {"name": "MS2", "program": "VASP 6.6.1", "in_general": "The crystal is relaxed with density functional theory in VASP, a plane-wave PAW code, using MS2, a meta-GGA functional, with spin. DFT starts from a learned potential's guess (PET-MAD or PET-OMat) where that lies near the starting structure, and from the starting structure too where the guess goes far. A few collinear magnetic orders are tried wherever a moment survives, and the relaxation keeps the starting symmetry unless such an order lowers it. All this is at 0 K, for perfectly ordered crystals, without zero-point energy, spin–orbit coupling, a Hubbard U or long-range dispersion forces. VASP gives the energies, forces and stresses, and our own optimiser moves the atoms and the cell, with the stress corrected for the finite cutoff. In our tests, runs on one structure settled in states up to 0.17 eV per atom apart, and volumes were up to 8% too small.", "caveats": ["Spin–orbit coupling, which is left out, may narrow this gap. In our tests on 186 insulators with lead, pooled over methods from PBE and r²SCAN to hybrids and G₀W₀, it took 0.3 eV off the gap in the median, and up to 1.4."]}, "values": {"volume_Å3_per_atom": 12.76, "density_g_per_cm3": 7.89, "formation_energy_eV_per_atom": -2.385, "band_gap_eV": 1.95, "least_direct_gap_eV": 2.65, "magnetic_order": "none"}, "structure": {"cell": {"a": 3.867, "c": 4.264}, "sites": [["Pb", "1a", 0, 0, 0], ["Ti", "1b", 0.5, 0.5, 0.4591], ["O", "1b", 0.5, 0.5, 0.8725], ["O", "2c", 0.5, 0, 0.3697]], "relaxed_in": "MS2", "starting_structure": "a measured one from the Crystallography Open Database", "before_relaxation": {"space_group": "P4mm", "cell": {"a": 3.899, "c": 4.15}, "sites": [["Pb", "1a", 0, 0, 0], ["Ti", "1b", 0.5, 0.5, 0.4618], ["O", "1b", 0.5, 0.5, 0.887], ["O", "2c", 0.5, 0, 0.385]]}}, "measured": ["Measured at 298 K: a = 3.899 Å and c = 4.150 Å (Yoshiasa et al., Acta Crystallographica B, 2016; COD 2107521). The relaxed volume is 1.1% larger. In the measured cell, the relaxed fractional coordinates put every atom within 0.04 Å of its measured place."], "notes_on_the_results": {"notes": ["Relaxed PbTiO₃: space group P4mm, 5 atoms in the primitive cell, 12.76 Å³ per atom, 7.89 g/cm³", "Neighbours: Pb has 8 O (4 at 2.49 and 4 at 2.79 Å) [4 more O at 3.31 Å]. Ti has 6 O (1 at 1.76, 4 at 1.97 and 1 at 2.50 Å) [TiO₆ octahedron, uneven bonds, angles 79 to 101°]. O1 has 2 Ti at 1.76 and 2.50 Å (180° apart) and 4 Pb at 2.79 Å. O2 has 2 Ti at 1.97 Å (158° apart) and 2 Pb at 2.49 Å. The shortest Pb–Ti distance is 3.36 Å, Pb–Pb 3.87 Å and Ti–Ti 3.87 Å.", "Formation energy: −2.385 eV per atom, from fcc Pb (space group Fm-3m), hcp Ti (space group P6_3/mmc) and O₂ molecules.", "Magnetism: no moments survive from a start with parallel spins.", "Band gap (MS2): 1.95 eV, indirect, from X to Z. The least direct gap is 2.65 eV, at Z. Spin–orbit coupling, which is left out, may narrow this gap. In our tests on 186 insulators with lead, pooled over methods from PBE and r²SCAN to hybrids and G₀W₀, it took 0.3 eV off the gap in the median, and up to 1.4."]}, "run_times": {"this_calculation": ["VASP, MS2 single point, 2 runs (5 atoms): 55 s (320 k-points) and 66 s (5×5×5 k-mesh, spin-polarised, light settings) on 4 vCPUs (AMD EPYC).", "The learned potential PET-OMat, finite-difference Hessian to precondition DFT's relaxation (5 atoms): 8 s on 4 vCPUs (AMD EPYC).", "VASP, MS2 relaxation (5 atoms, 5×5×5 k-mesh, 4 steps): 1.8 min on 4 vCPUs (AMD EPYC).", "VASP, MS2 single point with band energies (5 atoms, 150 k-points, bands at 99 k-points): 96 s on 4 vCPUs (Intel Xeon).", "Together these used 22 vCPU-minutes."]}}